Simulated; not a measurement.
{"formula": "HfVO4", "space_group": "C2/m", "property": "effective masses", "method": {"name": "r²SCAN+U without spin–orbit coupling or phonons, as the bare bands' conductivity masses, averaged over each edge's carriers at 300 K", "program": "The DFT code and BoltzTraP2 26.3.1"}, "notes": ["A carrier's mass is the harmonic mean over directions.", "The distance to the next band is the least at one k-point, among the states within 0.1 eV of the edge.", "A density-of-states mass is that of one band with both spins which would hold as many carriers.", "The moments are held in their order, which a real crystal may have lost at 300 K. Another order, even of nearly the same energy, can halve or double a heavy mass.", "Values are capped at 50 mₑ. A heavier mass is only rough, and the interpolation's noise can make it far too light.", "These masses can depend strongly on the U, and with the same U two codes differed by a quarter in one of our tests. Real carriers in such a crystal may hop as small polarons, which are left out.", "Coordinates of k are in the reciprocal axes of the conventional cell.", "The remaining notes are on the crystal's structure and ground state.", "r²SCAN+U can choose the wrong magnetic order, or give one to a crystal that really has none.", "A U can give moments to a compound with one d electron that really has none, as it does the metal SrVO₃, and VO₂, whose ions really pair."], "caution": "Some of these results are doubtful; see the notes after them.", "structure": {"cell": {"a": 12.718, "b": 3.86, "c": 6.651, "beta": 107.38}, "sites": [["Hf", "4i", 0.1049, 0, 0.2097], ["V", "4i", 0.1952, 0, 0.7932], ["O", "4i", 0.0605, 0, 0.8788], ["O", "4i", 0.1287, 0, 0.5346], ["O", "4i", 0.265, 0, 0.1407], ["O", "4i", 0.3465, 0, 0.7681]], "relaxed_in": "r²SCAN+U (U = 1 eV on V)", "starting_structure": "a calculated one from the Alexandria database"}, "values": {"electron_mass_mₑ": 7.7, "electron_masses_by_direction_mₑ": {"along b": 4.8, "along c": 7.2, "normal to the bc plane": 24}, "electron_density_of_states_mass_mₑ": 8.4, "effective_density_of_conduction_states_at_300_K_per_cm3": 6.1e+20, "conduction_bottom_at": "near k = (0.85, 0.37, 0.04)", "distance_to_the_next_conduction_band_of_its_spin_eV": 0.0, "distance_to_the_conduction_bottom_of_the_other_spin_eV": 0.67, "hole_mass_mₑ": 4.5, "hole_masses_by_direction_mₑ": {"along b": 2.6, "along a": 3.8, "normal to the ab plane": "over 50"}, "hole_density_of_states_mass_mₑ": 6.0, "effective_density_of_valence_states_at_300_K_per_cm3": 3.7e+20, "valence_top_at": "near k = (0.02, 0.46, 0.47)", "distance_to_the_next_valence_band_of_its_spin_eV": 0.03, "distance_to_the_valence_top_of_the_other_spin_eV": 1.92}, "ground_state": {"method": "r²SCAN+U", "program": "dft", "energy_above_hull_meV_per_atom": 45, "magnetic_order": "ferromagnetic", "kind_of_order_is_decided_in_this_method": false}, "notes_on_the_results": {"notes": ["Holes, whose edge lies at a point near k = (0.02, 0.46, 0.47): 2.57 mₑ along b, 3.75 along a and 210 normal to the ab plane, with a harmonic mean of 4.55. Their density-of-states mass, that of one band with both spins which would hold as many carriers as all their valleys do, is 6.04 mₑ. At the edge's own wavevector, the next band of its spin lies 0.16 eV lower. Among the states within 0.1 eV of the edge, that vertical distance falls to about 0.03 eV. The other spin's edge lies about 1.92 eV lower.", "The gap of these bands, 1.43 eV, is well under HSE06's, 3.04, but HSE06 can overstate the gaps of such compounds, so either may be the nearer.", "The remaining notes are on the crystal's structure and ground state.", "The magnetic order is undecided, since the lowest states are too close to rank with confidence.", "The gap depends on the order: in r²SCAN+U and on the same k-points, another state, with opposed spins and no net moment, has a gap that is 0.09 eV wider."], "on_the_method": {"known_error": "We have no test on magnets or on bands as narrow as its electrons' and holes', whose masses depend strongly on the functional and the U, and whose real carriers often hop as small polarons."}}, "run_times": {"this_property": ["r²SCAN+U single point with band energies, 6 runs (12 atoms, 240 k-points, spin-polarised): from 22 s (bands at 2 k-points) to 63 s (bands at 320 k-points) on 16 vCPUs, summing to 3.9 min.", "BoltzTraP2, band interpolation and Boltzmann transport (12 atoms, 6 bands, 400 irreducible k-points): 11 s on 4 vCPUs (AMD EPYC).", "Together these used 63 vCPU-minutes."]}}